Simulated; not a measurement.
{"formula": "CrSn2F6", "space_group": "C2/c", "property": "magnetocrystalline anisotropy and orbital moments", "method": {"name": "r²SCAN with spin–orbit coupling, in the projected form, by second variation", "program": "dft", "known_error": "Our tests hardly cover such a crystal, and so don't give its error. r²SCAN has no unique form for spins that can tilt. On 60 random magnets with small cells, in the DFT code but with older PAW data and coarser k-meshes, the spin–orbit part in its multicollinear form, which we trust less, differed from the projected form's by a median of 21%, and had the other sign for 6. In the projected form, second variation came within 10% of self-consistent runs for 56 of the 58 of those that had both."}, "notes": ["These values belong to the calculated collinear order, which may well not be the real one, and another order would have others.", "The anisotropy field is 2K/M, the magnetic hardness is √(K/μ₀M²), and the bound on the energy product is for a coercivity as large as that field.", "The anisotropy is for 0 K, and includes the dipolar energy. We haven't tested the orbital moments against measurements.", "The remaining notes are on the crystal's structure and ground state.", "In our tests on five chlorides and bromides, the gap in r²SCAN with a U was up to 1.5 eV too narrow. We have tested no fluoride, whose gap may be several eV too narrow.", "r²SCAN+U+rVV10 can choose the wrong magnetic order, or give one to a crystal that really has none."], "caution": "Some of these results are doubtful; see the notes after them.", "values": {"anisotropy_constant_MJ_per_m3": 0.11, "anisotropy_energy_meV_per_magnetic_atom": 0.087, "easy_axis": "b", "hard_axis": "[0.42 0 1]", "direction_is_clear_of_the_known_error": null, "anisotropy_field_T": 0.75, "magnetic_hardness_parameter": 1.03, "bound_on_the_energy_product_kJ_per_m3": 25, "spin_magnetisation_T": 0.35, "orbital_moments_μB": {"spins along b": {"Cr": -0.032}, "spins along [−0.84 0 1]": {"Cr": -0.027}}}, "structure": {"cell": {"a": 9.343, "b": 11.368, "c": 5.104, "beta": 104.04}, "sites": [["Cr", "4e", 0, 0.0881, 0.25], ["Sn", "8f", 0.1514, 0.3778, 0.0975], ["F", "8f", 0.1121, 0.3264, 0.4668], ["F", "8f", 0.1288, 0.0616, 0.6109], ["F", "8f", 0.1439, 0.1913, 0.0618]], "relaxed_in": "r²SCAN+U+rVV10 (U = 1 eV on Cr)", "starting_structure": "a calculated one from the Alexandria database"}, "ground_state": {"method": "r²SCAN+U+rVV10", "program": "dft", "energy_above_hull_meV_per_atom": 127, "magnetic_order": "ferromagnetic", "kind_of_order_is_decided_in_this_method": false}, "notes_on_the_results": {"notes": ["These values may be far off, even in sign, since it is an insulator whose Cr has 4 of one spin's d orbitals, and none of the other's, over 80% full.", "Spin–orbit coupling is added to the collinear state by second variation. In r²SCAN the spin moments within atomic spheres are Cr 3.12 μB. This calculation leaves out the U, so its moments and gap differ from the ground state's. Without spin–orbit coupling, and on a rough k-mesh, the gap is about 1.3 eV.", "The easiest direction comes out as b. Spins along [−0.84 0 1] cost 0.087 meV per magnetic atom more, and along [0.42 0 1], the hardest, 0.511. The barrier between the first two is K = 0.106 MJ/m³. In our tests on insulators semilocal functionals have missed by as much as this K, so which direction is easiest is in some doubt.", "In meV per magnetic atom, the energy along [−0.84 0 1] less that along b is made of +0.088 from spin–orbit coupling in second variation and −0.001 from the dipolar fields between the atoms (without a sample's shape). Half the change in each element's spin–orbit energy is Cr +0.093, Sn −0.005, F +0.000. That splits what two elements cause together equally between them, and would add up to the first part if second order were exact.", "Orbital moments are means over a site's atoms, projected on orthogonalised (Löwdin) atomic orbitals, in second variation, and positive where parallel to the atom's spin.", "The dipolar part is summed over the spin density of the run without spin–orbit coupling. It leaves out each atom's field on itself, taking an atom to be all the points that lie nearest to it. With touching spheres as the atoms, it would be +0.010 meV per magnetic atom, in place of −0.001.", "In its projected form, r²SCAN sees the spin density only along the direction that is being tested, so a tilt of the spins away from that direction has no exchange field.", "The finest k-mesh has 288 points, with a smearing of 0.05 eV. The directions are compared by their free energies at that smearing. The PAW data and the cutoff, of 627 eV, are the defaults of the DFT code.", "The remaining notes are on the crystal's structure and ground state.", "The crystal's relaxation moved far from the starting structure.", "The crystal's strongest bonds, judged by their lengths, formed chains before its relaxation, and now form a three-dimensional network.", "The magnetic order is undecided, since the lowest states are too close to rank with confidence.", "The gap depends on the order: in r²SCAN+U+rVV10 and on the same k-points, another state, with opposed spins and no net moment, has a gap that is 0.06 eV wider."]}, "run_times": {"this_property": ["r²SCAN single point (18 atoms, 36 k-points, spin-polarised): 21 s on 4 vCPUs (Intel Xeon).", "NumPy and SciPy, dipolar sum over the spin density: 19 s on 4 vCPUs (Intel Xeon).", "r²SCAN single point with force-theorem magnetic anisotropy, continued from the converged state (18 atoms, 36 k-points, 288-point k-mesh for the non-self-consistent bands, spin-polarised): 2.5 min on 4 vCPUs (Intel Xeon).", "Together these used 13 vCPU-minutes."]}}